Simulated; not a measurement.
{"formula": "Ba12InC18H4", "space_group": "C2/m", "property": "magnetic ground state among collinear orders", "method": {"name": "r²SCAN+rVV10", "program": "dft", "known_error": "On metals with no moment on V to Ni or in an f shell in our tests, it told rightly whether a magnet has a net moment or is an antiferromagnet in 4 of 7, gave moments to 7 of 18 that have no magnetic order, and made weak magnets' moments several times too large. Its competing phases and elements may have used any of our builds. Put on one zero, their energies agreed within 0.13 meV per atom in nine of ten, but about one magnetic run in fifty ended in another state."}, "notes": ["The moments are spins alone, and a site's is that within a sphere whose radius is about 0.4 of its atom's shortest bond.", "A label such as C2 counts that element's sites, in the structure's order.", "r²SCAN+rVV10 can give a metal moments that are too large, or that the real one lacks, and can choose the wrong order."], "caution": "Some of these results are doubtful; see the notes after them.", "structure": {"cell": {"a": 16.161, "b": 11.381, "c": 16.157, "beta": 90.45}, "sites": [["Ba", "4i", 0.0028, 0, 0.3071], ["Ba", "4i", 0.1893, 0, 0.5009], ["Ba", "4i", 0.3033, 0, 0.0001], ["Ba", "4i", 0.4959, 0, 0.8067], ["Ba", "8j", 0.095, 0.311, 0.5955], ["Ba", "8j", 0.0969, 0.1955, 0.0965], ["Ba", "8j", 0.1501, 0.1954, 0.847], ["Ba", "8j", 0.1558, 0.3047, 0.3468], ["In", "4i", 0.2515, 0, 0.25], ["C", "4g", 0, 0.3646, 0], ["C", "4h", 0, 0.1437, 0.5], ["C", "4i", 0.0153, 0, 0.8665], ["C", "4i", 0.0682, 0, 0.9289], ["C", "4i", 0.1297, 0, 0.9827], ["C", "4i", 0.1759, 0, 0.6795], ["C", "4i", 0.3171, 0, 0.8206], ["C", "4i", 0.3617, 0, 0.5207], ["C", "4i", 0.4247, 0, 0.5728], ["C", "4i", 0.4782, 0, 0.6346], ["C", "8j", 0.0566, 0.1538, 0.4421], ["C", "8j", 0.0579, 0.3566, 0.9435], ["C", "8j", 0.1709, 0.1153, 0.6745], ["C", "8j", 0.1783, 0.3848, 0.1749], ["H", "4e", 0.25, 0.25, 0], ["H", "4f", 0.25, 0.25, 0.5], ["H", "8j", 0.0031, 0.2502, 0.2487]], "relaxed_in": "r²SCAN+rVV10", "starting_structure": "a measured one from the Crystallography Open Database"}, "values": {"magnetic_order": "antiferromagnetic", "kind_of_order_is_decided_in_this_method": true, "net_moment_μB_per_formula_unit": 0.0, "site_moments_μB": {"In": [1.21, -1.21], "C2": [0.04, -0.04], "C6": [0.04, -0.04], "C7": [0.04, -0.04], "C9": [0.04, -0.04], "C4": [0.04, -0.04], "C10": [0.13, -0.13], "C3": [0.11, -0.11], "C8": [0.13, -0.13], "C5": [0.12, -0.12], "C11": [0.12, -0.12], "C13": [0.12, -0.12], "C14": [0.12, -0.12]}, "list_of_orders": [{"order": "the ground state's order (spins opposed in 1/4 of the In–In pairs at 9.88 Å)", "energy_meV_per_magnetic_atom": -39}, {"order": "parallel spins on In", "energy_meV_per_magnetic_atom": 0}, {"order": "spins opposed in half of the In–In pairs at 9.88 Å", "energy_meV_per_magnetic_atom": 67}, {"order": "spins opposed in all of the In–In pairs at 9.88 Å", "energy_meV_per_magnetic_atom": 78}]}, "ground_state": {"method": "r²SCAN+rVV10", "program": "dft", "energy_above_hull_meV_per_atom": 183}, "notes_on_the_results": {"notes": ["By their coarse meshes of k-points, the list's energies can be several meV off.", "Its volume ends 7% larger than in the measured structure from which it began, which is beyond the usual error.", "The crystal's relaxation began in space group Im-3 with 35 atoms in the primitive cell, and didn't keep that symmetry.", "Spins are opposed in 1/4 of the In–In pairs at 9.88 Å and in none at 11.35 Å. The spins form (001) layers 8.1 Å apart, two up and two down.", "This is the lowest state found from five collinear starts. The list's distances and energies, per In, are from rougher runs with fewer k-points, on the structure relaxed from parallel spins. With the two compared states relaxed and with the full k-points, this state lies 111 meV per In below the state whose large In spins are parallel. The list leaves out the state without moments, which lies at +1142.", "This order ends lower than in the list, after a relaxation that shifts atoms by up to 0.14 Å."]}}